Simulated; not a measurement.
{"formula": "BaSr2In2", "space_group": "P4/mbm", "property": "Bader charges", "method": {"name": "r²SCAN, with Bader's analysis of the density", "program": "our DFT code", "known_error": "In our tests on over 100 crystals, our DFT code's and VASP's mean charges of an element differed by 0.01 e in the median, and by about 0.3 e at most, in perchlorates, where our DFT code's match a calculation with all the electrons."}, "notes": ["A Bader charge is not an oxidation state: in a salt it's usually smaller, and in an alloy it also counts how the atoms share the space.", "Our own script averages the atoms' charges, and gives any maximum of the density on a bond between two like atoms of a non-metal or metalloid to those atoms.", "Electrons between the atoms, as in an electride, count as an atom's unless the density has a maximum there."], "structure": {"cell": {"a": 9.239, "c": 4.693}, "sites": [["Ba", "2a", 0, 0, 0], ["Sr", "4h", 0.1717, 0.6717, 0.5], ["In", "4g", 0.3834, 0.8834, 0]], "relaxed_in": "r²SCAN", "starting_structure": "a calculated one from the Alexandria database"}, "values": {"mean_charges_e": {"Ba": 0.69, "Sr": 1.27, "In": -1.61}, "mean_basin_volumes_Å3": {"Ba": 42.3, "Sr": 25.0, "In": 54.0}}, "ground_state": {"method": "r²SCAN", "program": "our DFT code", "energy_above_hull_meV_per_atom": 63, "magnetic_order": "none"}, "run_times": {"this_property": ["Our DFT code, r²SCAN single point with Bader charges (10 atoms, 216 k-points): 31 s on 4 vCPUs (AMD EPYC)."]}}